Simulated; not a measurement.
{"film": "amorphous In–Zn oxide (In:Zn = 2:1)", "defect": "an oxygen vacancy", "method": "Plane-wave PAW DFT in VASP 6.6.1, with the potentials In_d, Ga_d_GW, Zn, O and H, at 450 eV, in a periodic amorphous cell of about 72 metal atoms, made self-consistent at the one k-point (¼, ¼, ¼). Each run begins with a rough one in PBEsol, which in a charged cell gives a BRMIX warning, as it starts from neutral atoms. Every run is a single point at a structure that r²SCAN relaxed in our DFT code, in a cell that a learned potential had quenched. A defect's structure is a minimum from a search about one site. It needn't be the lowest there, nor its charge the stable one. The cell has one defect for about 100 O, and a uniform background cancels any charge. Its O are matched to the perfect film's by the least movement, which also names any vacant site, and a distance from the defect is from the nearest of that site and its H. r²SCAN and LAK are meta-GGAs, and HSE06 is a screened hybrid. A quadrupole coupling, as NMR sees it, is C_Q = eQV_zz/h, where V_zz is the largest principal value in size of the electric field gradient at the nucleus, with the atoms at rest and no spin. η is that tensor's asymmetry, from 0 to 1, and near 1 the sign of C_Q means little. Q is 2.85783 for ²H, −25.58 for ¹⁷O, 772 for ¹¹⁵In, 107 for ⁷¹Ga and 122 for ⁶⁷Zn, in mb (Pyykkö, Mol. Phys. 116, 1328, 2018), the last good to 8%. The cores are frozen, so their polarisation is left out. The atoms described are any H, any hydroxyl's O, the nearest metal to any H on metal and, where electrons are trapped, the nearby metal or pair of metals whose spheres gain most s electrons in r²SCAN. Beside an H, those must also match the metals that hold the electrons in our DFT code. If that leaves no O or no metal, the most changed one is added, which is that within 4 Å whose 1s level the defect moves most, up or down. In, Ga and Zn count as bonded to O within 2.65, 2.35 and 2.5 Å, and to H within 2.45, 2.2 and 2.25, and H to O within 1.3.", "film's_making": "The film is modelled by 8 cubic, periodic and stoichiometric cells of 168 atoms, with no surface and no hydrogen of their own. A learned potential cooled each from a melt, at 30 K/ps from 1,900 to 700 K, at no pressure. Most compositions were cooled more slowly, but those like this one then tend to crystallise. r²SCAN relaxed the cells to zero pressure, though a cube keeps a shear stress of about 1 GPa, and aged them: it put a vacancy (neutral, and +2) or a proton at each O, or a hydride beside each metal atom, relaxed, undid that and relaxed again, and kept any form that was over 0.04 eV lower with no O–O or metal–metal bond. A wider search can still find lower ones. A sputtered or ALD film isn't made so, and its structure may differ.", "known_errors": "Against PySCF's r²SCAN with all electrons in 11 small molecules, the gradients at In, Ga and Zn were on average 10 to 12% too small with the usual potentials, and 2 to 4% with semicore ones, which free the next s and p shells. With either they were about 4% too small at O, and 3% too large at H. In four cells of amorphous InGaZnO₄, semicore potentials raised In's by 10%, Ga's by 9% and Zn's by 4%. No value here is corrected for that. In five defects' cells with the usual potentials, a cutoff of 600 eV or four k-points moved an element's in r²SCAN by under 1% on average. No larger cell was tried, and no second code has repeated a film.", "lab_check": "Against seven measured couplings of Zn, Ga and O in crystalline oxides and hydroxides, r²SCAN's median miss was 20%, which misses our bar of 15%, LAK's 20% and HSE06's 18%. r²SCAN's were 20 to 26% too small at three Ga, 43% at the one Zn, and up to 17% too large at three O. With semicore potentials, which we tried afterwards, its median miss was 18%. We found none at In or H, or in a film.", "series": "Quadrupole couplings: oxygen vacancies in amorphous In–Zn oxide (In:Zn = 2:1)", "cell": {"name": "cell 6, site 154", "atoms_with_no_defect": "In48 Zn24 O96", "side_Å": 13.01, "film's_density_g/cm³": 6.48}, "charge": "+2", "metals_about_the_vacant_site_in_the_perfect_film": "In3", "atoms_within_4_Å_of_the_defect_or_described_below,_by_their_numbers_in_this_cell,_xyz_in_Å": "the vacant site: 0.00 0.00 0.00; In 2: 0.65 -0.62 -1.82; O 81: -1.08 -1.53 -1.42; In 32: -1.40 1.97 -0.55; O 164: 2.11 0.90 -1.40; O 90: -2.61 0.53 0.65; O 159: -0.57 2.37 1.38; O 92: -0.96 -2.59 1.53; O 74: 2.87 -1.13 1.37; In 33: -2.66 -1.50 1.53; O 151: -2.12 1.17 -2.45; In 46: -0.82 -3.37 -0.39; O 122: 0.34 0.44 -3.52; O 146: -0.13 3.18 -1.62; O 108: 2.17 -2.01 -2.03; O 73: 0.17 -0.89 3.51; In 24: -3.05 -0.68 -1.89; In 28: -2.19 1.64 2.62; In 6: 2.18 -0.46 3.20; Zn 61: 3.43 -0.47 -1.92; In 7: 2.90 -2.75 0.06", "nuclei": [{"nucleus": "¹⁷O of atom 164", "is": "the most changed O within 4 Å", "neighbours_(and_how_many_O_each_metal_has)": "Zn at 1.97 Å (4 O), In at 2.15 Å (4 O), In at 2.22 Å (6 O), In at 2.34 Å (6 O)", "from_the_defect_Å": 2.69, "in_the_perfect_film": "Zn at 1.91 Å (4 O), In at 2.09 Å (6 O), In at 2.18 Å (6 O), In at 2.64 Å (5 O)", "moved_from_there_Å": 0.29, "in_the_perfect_film_in_r²SCAN": {"C_Q_MHz": 3.64, "η": 0.5}, "C_Q_MHz": {"r²SCAN": 3.87, "LAK": 3.55, "HSE06": -4.06}, "η": {"r²SCAN": 0.97, "LAK": 0.99, "HSE06": 1.0}}, {"nucleus": "¹¹⁵In of atom 32", "is": "the most changed metal within 4 Å", "neighbours": "O at 2.06, 2.07, 2.14, 2.19 and 2.23 Å; nearest metal Zn at 3.04 Å", "from_the_defect_Å": 2.48, "in_the_perfect_film": "O at 2.10, 2.15, 2.16, 2.17, 2.24 and 2.28 Å; nearest metal Zn at 3.03 Å", "moved_from_there_Å": 0.33, "in_the_perfect_film_in_r²SCAN": {"C_Q_MHz": 88, "η": 0.84}, "C_Q_MHz": {"r²SCAN": 218, "LAK": 215, "HSE06": 235}, "η": {"r²SCAN": 0.83, "LAK": 0.83, "HSE06": 0.82}}], "other_atoms_within_4_Å": {"columns": "the atom (and its neighbours), its distance from the defect in Å, C_Q in MHz in the perfect film in r²SCAN, the same here in r²SCAN, LAK and HSE06, and η here in r²SCAN", "rows": ["In 2 (4 O, was 5 O) 2.03 -138 350 344 372 0.57", "O 81 (In3, was In4) 2.35 2.75 5.14 4.66 5.48 0.60", "O 90 (In4) 2.74 -1.11 1.64 1.61 1.67 0.67", "O 159 (In3Zn) 2.80 -2.14 2.58 2.28 2.77 0.76", "O 92 (In3) 3.15 5.12 5.33 4.81 5.67 0.57", "O 74 (In3) 3.38 5.04 4.27 3.90 4.54 0.71", "In 33 (5 O) 3.42 118 143 140 151 0.10", "O 151 (In2Zn2) 3.44 3.80 3.91 3.75 4.05 0.75", "In 46 (5 O) 3.49 -136 -124 -123 -129 0.39", "O 122 (In3Zn) 3.57 3.61 3.53 3.36 3.67 0.45", "O 146 (In3Zn) 3.57 1.95 2.54 2.42 2.67 0.74", "O 108 (In3Zn) 3.59 2.03 2.21 2.07 2.40 0.77", "O 73 (In3) 3.63 5.73 4.97 4.56 5.23 0.41", "In 24 (5 O) 3.66 -198 -221 -220 -234 0.42", "In 28 (6 O) 3.79 -130 -126 -124 -131 0.54", "In 6 (6 O, was 4 O) 3.90 172 255 251 267 0.28", "Zn 61 (4 O) 3.96 22.1 21.5 21.7 21.9 0.43", "In 7 (6 O) 4.00 143 171 171 180 0.96"]}, "run_times": ["r²SCAN ground state, with core levels and field gradients, in VASP, 2 runs (167 to 168 atoms): 589 to 598 s each on 16 vCPUs (AMD EPYC, Intel Xeon).", "LAK ground state, with core levels and field gradients, in VASP (167 atoms): 747 s on 16 vCPUs (Intel Xeon).", "HSE06 ground state, with core levels and field gradients, in VASP (167 atoms): 2,743 s on 16 vCPUs (AMD EPYC)."]}